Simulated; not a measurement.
{"formula": "CuInTeS", "space_group": "Cc", "property": "Pockels effect", "method": {"name": "r²SCAN perturbation theory for χ⁽²⁾, the Raman tensors and the Born charges, and r²SCAN+rVV10 finite displacements for the vibrations at Γ, in a clamped cell at 0 K and at low optical frequency", "program": "The DFT code, with our own scripts for combining those by Veithen, Gonze and Ghosez's formula", "known_error": "The error of these figures isn't known, since our tests against measurement counted no such run."}, "notes": ["Copper's filled 3d levels lie too high in r²SCAN, which often makes the gap far too narrow, so the electrons' response may be several times too large.", "The values leave out spin–orbit coupling.", "The remaining notes are on the crystal's structure and ground state.", "r²SCAN+rVV10 puts Cu's and Ag's filled d levels too high, so such a compound's gap is typically 0.6 to 1.1 eV too narrow, and can close."], "caution": "Some of these results are doubtful; see the notes after them.", "values": {"largest_r_pm_per_V": null, "largest_n3r_pm_per_V": null, "largest_n3r_over_the_permittivity_along_the_field_pm_per_V": null}, "structure": {"cell": {"a": 8.259, "b": 8.261, "c": 7.165, "beta": 125.06}, "sites": [["Cu", "4a", 0, 0.0969, 0], ["In", "4a", 0.0433, 0.3608, 0.5004], ["Te", "4a", 0.379, 0.1437, 0.2488], ["S", "4a", 0.4136, 0.3882, 0.7514]], "relaxed_in": "r²SCAN+rVV10", "starting_structure": "a calculated one from the Open Quantum Materials Database"}, "ground_state": {"method": "r²SCAN+rVV10", "program": "dft", "energy_above_hull_meV_per_atom": 23, "magnetic_order": "none"}, "notes_on_the_results": {"notes": ["This run failed a check, so its figures are only in these notes, as calculated, and aren't given as values. In r²SCAN+rVV10 the least direct gap is only 0.47 eV, under our limit of 0.7 eV, below which a response of third order depends strongly on the gap, and may not be converged.", "The electrons' response keeps r²SCAN's own gap, which is about 0.5 eV on its k-mesh, though a mesh can miss the band edges. The cell is clamped, as above its acoustic resonances, so the part that a piezoelectric strain adds is left out.", "r in pm/V, with its electrons' and its ions' parts in brackets, and x along a, y along b and z normal to both: r₂₃ = +4.63 (+3.33, +1.30), r₁₃ = −4.06 (−2.78, −1.28), r₄₂ = +4.02 (+3.36, +0.65), r₅₁ = −3.50 (−2.72, −0.78), r₅₃ = +2.21 (+1.40, +0.81), r₂₁ = −1.24 (−0.85, −0.38), and the other independent entries are smaller.", "The largest coefficient for any polarisation of the light and direction of the field is 6.22 pm/V, for light polarised at θ = 56° from z and φ = 180° from x, and a field at θ = 39° from z and φ = 180° from x. The clamped permittivity along that field is 13.5.", "Of that coefficient, taken as positive, the electrons give +4.68 pm/V and the ions +1.54. The ions' largest parts come from the vibrations at 268 cm⁻¹ (+1.70 pm/V, with its kinetic energy 83% on S and 10% on Cu), 162 cm⁻¹ (−1.53 pm/V, with 54% on Te and 41% on In) and 76 cm⁻¹ (+1.13 pm/V, with 58% on Cu, 21% on In and 15% on S).", "The electrons' refractive index n at low frequency is 3.175 for light polarised at θ = 48° from z and φ = 180° from x; 3.251 along b; 3.314 at θ = 42° from z and φ = 0° from x (x lies along a, and z is normal to a and b). A field E changes the refractive index n by −n³rE/2.", "The product n³r reaches 200 pm/V, for about the same light and field as r.", "The ratio of n³r to the clamped permittivity along the field reaches 14.8 pm/V, for about the same light and field as r."]}, "run_times": {"this_property": ["r²SCAN DFPT Raman tensors and χ⁽²⁾ with their ground state (8 atoms, 4×4×4 k-mesh, 567-point k-mesh for the density and further k-points of its own for the field's response): 28 min on 16 vCPUs (AMD EPYC).", "r²SCAN+rVV10 finite-difference Γ-point phonons with their ground state (8 atoms, 200 k-points): 2.7 min on 16 vCPUs (AMD EPYC).", "r²SCAN DFPT permittivity and Born charges with their ground state (8 atoms, 200 k-points, further k-points of its own for the field's response): 1.7 min on 16 vCPUs (AMD EPYC).", "Together these used 8.8 vCPU-hours."]}}